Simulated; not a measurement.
{"formula": "Rb3Bi2Br3Cl6", "space_group": "P321", "property": "band gap", "method": {"name": "HSE06, without phonons or spin–orbit coupling, but for the values that name the coupling", "program": "dft", "known_error": "In our tests on 56 compounds of Tl, Pb or Bi, HSE06 without spin–orbit coupling missed the measured gap by 0.5 eV on average, and was usually too wide."}, "notes": ["HSE06's band edges were sought on its k-mesh, at points where the ground state's bands lie at or near their edges, and where its own levels pointed to a narrower gap. So a place that symmetry doesn't fix is usually taken from those bands, and is only rough.", "The change that spin–orbit coupling makes to the gap is from HSE06 made self-consistent with it.", "In our tests on 16 gaps under 4 eV, HSE06 with the coupling was 0.2 eV narrower than measured on average, and it can be 1 eV narrower in an ionic crystal.", "Coordinates of k are in the reciprocal axes of the conventional cell."], "caution": "The crystal's structure or ground state is in some doubt; see the notes after the results.", "values": {"band_gap_eV": 3.69, "gap_type": "indirect, but nearly direct", "valence_top_at": "Γ", "conduction_bottom_at": "near k = (0, 0.22, 0.39)", "least_direct_gap_eV": 3.7, "least_direct_gap_at": "Γ", "band_gap_with_spin_orbit_eV": 2.53, "gap_type_with_spin_orbit": "indirect", "least_direct_gap_with_spin_orbit_eV": 2.71}, "structure": {"cell": {"a": 7.655, "c": 9.522}, "sites": [["Rb", "1a", 0, 0, 0], ["Rb", "2d", "1/3", "2/3", 0.3529], ["Bi", "2d", "1/3", "2/3", 0.7996], ["Br", "3e", 0.4458, 0, 0], ["Cl", "6g", 0.1385, 0.7994, 0.6548]], "relaxed_in": "r²SCAN+rVV10", "starting_structure": "a calculated one, made by putting other elements into a structure from the Materials Project or the Crystallography Open Database and relaxing it with the learned potential PET-OMat"}, "ground_state": {"method": "r²SCAN+rVV10", "program": "dft", "energy_above_hull_meV_per_atom": 51, "band_gap_eV": 3.28, "band_gap_with_spin_orbit_eV": 2.16, "magnetic_order": "none"}, "notes_on_the_results": {"notes": ["The remaining notes are on the crystal's structure and ground state.", "The crystal's relaxation moved far from the starting structure."]}, "run_times": {"this_property": ["HSE06 single point with band energies, 2 runs (14 atoms): 28 s (9 k-points, bands at 2 k-points) and 31 s (18 k-points, bands at 3 k-points) on 16 vCPUs.", "HSE06+SOC single point with band energies (14 atoms, 9 k-points, bands at 2 k-points): 3.4 min on 16 vCPUs (Intel Xeon).", "Together these used 71 vCPU-minutes."]}}